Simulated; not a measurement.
{"formula": "Pd2AuTe3", "space_group": "P-3m1", "property": "optical response and colour of a metal", "method": {"name": "r²SCAN", "program": "dft", "known_error": "In our tests on 21 metals, its reflectance near 633 nm missed the measured one by 4 percentage points in the median, but by 19 to 28 in copper, TiN and AuAl₂, and in an earlier test by 38 in VN."}, "notes": ["The spectrum is that of independent particles, without local fields or spin–orbit coupling. The free electrons' damping isn't calculated, but taken as 0.1 eV. The transitions between bands are smeared by 0.1 eV, and their lifetimes, which would smooth peaks and dips, are left out.", "A reflectance is a flat surface's at normal incidence, and the colour is that of its mirror reflection in daylight. They and ε are means over polarisations. The film is free-standing and has that mean ε, and the sunlight is AM1.5G. The sphere is far smaller than the wavelength, and a value for a range is a mean over photon energy.", "The lowest plasmon is taken as the first energy at which ε₁ rises through zero with an ε₂ under 2, or under 5 if that zero is sharp. The strongest peak of energy loss can lie far higher. Over 8 eV ε₁ often grazes zero, so the plasmon can be many eV wide, and another zero could have counted. Its energy hasn't been tested against measurement."], "structure": {"cell": {"a": 7.99, "c": 5.128}, "sites": [["Pd", "1a", 0, 0, 0], ["Pd", "3e", 0.5, 0, 0], ["Au", "2d", "1/3", "2/3", 0.335], ["Te", "6i", 0.1762, 0.8238, 0.7413]], "relaxed_in": "r²SCAN", "starting_structure": "a calculated one from the Alexandria database"}, "values": {"unscreened_plasma_energy_of_free_electrons_eV": 3.07, "least_unscreened_plasma_energy_over_polarisations_eV": 2.51, "polarisation_of_plasmon_and_onset": "across c", "lowest_plasmon_eV": 16.04, "interband_onset_eV": null, "reflectance_percent": {"450 nm": 70, "550 nm": 69, "633 nm": 68, "650 nm": 68}, "permittivity_at_633_nm": {"ε1": -12, "ε2": 30}, "interband_ε2": {"0.5 eV": 49, "0.75 eV": 43, "1 eV": 46, "1.25 eV": 45, "1.5 eV": 48, "2 eV": 28, "3 eV": 7.5, "5 eV": 6.2}, "plasmonic_quality_−ε1/ε2_at_633_nm": 0.41, "colour_CIELAB": {"L*": 86, "a*": 0, "b*": 0, "C*": 1}, "sunlight_absorbed_by_an_opaque_piece_percent": 34, "daylight_through_a_10_nm_film_percent": 17, "width_of_hyperbolic_range_eV": 0.0, "absorption_of_a_small_sphere_in_water_um2_per_um3": {"400 to 700 nm": 15, "700 to 1350 nm": 3.1}, "mean_interband_ε2_from_800_to_2500_nm": 46}, "ground_state": {"method": "r²SCAN", "program": "dft", "energy_above_hull_meV_per_atom": 66, "magnetic_order": "none"}, "notes_on_the_results": {"notes": ["The free electrons' plasma energy is 3.07 eV (3.3 across c and 2.5 along c). The plasmon is given for light polarised across c, where the crystal conducts best. That polarisation's ε₁ first rises through zero at 0.55 eV, but with an ε₂ of 64 that is too damped to count as a plasmon. The lowest zero that is sharp, or has little loss, is the plasmon at 16.04 eV.", "For light polarised across c, the ε₂ of the transitions between bands is already over 1 at 0.3 eV, the lowest energy that is looked at, so no onset is given. A clear window, in which it stays under 1 just above the plasmon, is looked for only where the plasmon lies under 5 eV.", "The absorption of a small sphere of it in water has no strong, clear peak between 0.5 and 5 eV, but rises to 82 μm² per μm³ by 5 eV. The sphere's plasmon needs ε₁ near −3.5 and a small ε₂.", "From 6.84 eV to 7.54 eV, ε₁ is negative for one polarisation and positive for another, and that is the widest of several such stretches. But to count as hyperbolic it has to be larger in size than ε₂ in both, and no such range is 0.05 eV wide. Within that stretch it comes nearest at 7.33 eV, where ε is −0.25 + 3.5i across c and 0.24 + 3.3i along c."]}, "run_times": {"this_property": ["r²SCAN single point with independent-particle optics (12 atoms, 243 k-points, 204 bands, k·p interpolation between the k-points): 3.4 min on 4 vCPUs (Intel Xeon)."]}}